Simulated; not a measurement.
{"formula": "Sr6YSc(BO3)6", "space_group": "R-3", "property": "Seebeck coefficient against doping and temperature", "of": {"carriers": "holes"}, "method": {"name": "Boltzmann equation at a constant relaxation time, on HSE06's bands with spin–orbit coupling, as our own script fitted them to its levels and r²SCAN's", "program": "The DFT code and BoltzTraP2 26.3.1", "known_error": "In our only tests with gaps over 1 eV in r²SCAN, on three oxides and TiCoSb, whose gaps reach 2.2 eV, it fell short of all 14 measured coefficients, typically by a third."}, "notes": ["BoltzTraP2 interpolated the bands from 56 k-points that symmetry leaves distinct, and misses further points near the edges by about 2 meV.", "Each mass is that of one parabolic band with as many holes and the same conductivity or Seebeck coefficient.", "The values without an axis are for grains of all orientations side by side.", "While one sign of carrier conducts, the coefficient depends on how the relaxation time changes with energy, and not on its length. The second set of values has scattering in proportion to the density of states, which in doped crystals missed measurements by more, nearly always falling short, and sometimes had the wrong sign.", "Doping only moves the Fermi level in the static crystal's bands, which is crude at 10²¹ per cm³. Phonon drag and polarons are left out, and whether the crystal can be so doped or so heated isn't calculated.", "The remaining notes are on the crystal's structure and ground state.", "The gap in r²SCAN is typically 20 to 30% too narrow, by our tests."], "caution": "Some of these results are doubtful; see the notes after them.", "values": {"net_doping_per_cm3": [1e+18, 1e+19, 1e+20, 1e+21], "seebeck_coefficient_microvolt_per_K": {"300 K": [778, 579, 380, 178], "600 K": [815, 616, 418, 217], "900 K": [842, 643, 445, 245]}, "seebeck_coefficient_with_scattering_by_density_of_states_microvolt_per_K": {"300 K": [778, 580, 381, 179], "600 K": [811, 613, 414, 213], "900 K": [842, 643, 445, 246]}, "seebeck_coefficient_by_axis_microvolt_per_K": {"a": {"300 K": [787, 588, 390, 189], "600 K": [822, 624, 425, 224], "900 K": [845, 647, 448, 248]}, "c": {"300 K": [767, 569, 370, 166], "600 K": [805, 607, 408, 207], "900 K": [836, 638, 439, 240]}}, "conductivity_over_relaxation_time_1e18_per_ohm_m_s": {"300 K": [0.003, 0.03, 0.3, 2.8], "600 K": [0.002, 0.02, 0.19, 1.8], "900 K": [0.0014, 0.014, 0.14, 1.3]}, "conductivity_over_relaxation_time_by_axis_1e18_per_ohm_m_s": {"a": {"300 K": [0.0024, 0.024, 0.24, 2.2], "600 K": [0.0017, 0.017, 0.17, 1.6], "900 K": [0.0012, 0.012, 0.12, 1.2]}, "c": {"300 K": [0.0042, 0.042, 0.42, 3.8], "600 K": [0.0025, 0.025, 0.25, 2.3], "900 K": [0.0017, 0.017, 0.17, 1.6]}}, "fermi_level_below_the_valence_band_top_eV": {"300 K": [-0.19, -0.13, -0.07, 0.0], "600 K": [-0.42, -0.3, -0.18, -0.06], "900 K": [-0.66, -0.49, -0.31, -0.12]}, "conductivity_mass_in_electron_masses": {"300 K": [9.5, 9.5, 9.5, 10], "600 K": [14, 14, 14, 16], "900 K": [20, 20, 20, 22]}, "seebeck_mass_in_electron_masses": {"300 K": [9.0, 9.0, 8.9, 7.9], "600 K": [6.0, 6.0, 6.0, 5.6], "900 K": [4.9, 4.9, 4.9, 4.7]}, "highest_power_factor_over_relaxation_time_1e10_W_per_m_K2_s": {"300 K": 8.8, "600 K": 8.6, "900 K": 7.9}, "doping_at_that_power_factor_per_cm3": {"300 K": 9e+20, "600 K": 1e+21, "900 K": 1e+21}, "seebeck_coefficient_at_that_power_factor_microvolt_per_K": {"300 K": 192, "600 K": 217, "900 K": 245}, "gap_of_these_bands_eV": 6.55}, "structure": {"cell": {"a": 12.253, "c": 9.268}, "sites": [["Sr", "18f", 0.0428, 0.4697, 0.3093], ["Y", "3a", 0, 0, 0], ["Sc", "3b", 0, 0, 0.5], ["B", "18f", 0.0574, 0.1968, 0.2385], ["O", "18f", 0.0022, 0.2626, 0.1901], ["O", "18f", 0.0381, 0.8739, 0.147], ["O", "18f", 0.0499, 0.1641, 0.3829]], "relaxed_in": "r²SCAN", "starting_structure": "a measured one from the Crystallography Open Database"}, "ground_state": {"method": "r²SCAN", "program": "dft", "energy_above_hull_meV_per_atom": 0, "magnetic_order": "none"}, "notes_on_the_results": {"notes": ["The holes are so heavy that they may hop rather than move in bands, which the calculation assumes.", "The bands are r²SCAN's, corrected by a fit to HSE06's own levels at 36 k-points. Near the edges the fit misses a point that is left out of it by about 5 meV, on average.", "The bands have a gap of 6.55 eV, against a gap of 5.25 eV in r²SCAN with spin–orbit coupling.", "Within 0.3 eV of their top, the valence bands have maxima at the zone-boundary point k = (0, 1, 0.5) (one valley), at the zone-boundary point k = (0, 1, 0.5) (one valley, 0.02 eV lower), at Γ (one valley, shared by 2 bands, 0.06 eV lower), at the zone-boundary point k = (0.5, 0, 0.5) (one valley, 0.17 eV lower) and further off at other points. Here k is in the reciprocal axes of the conventional cell. Valleys with a barrier of under 15 meV between them count as one.", "The highest power factor is sought among the dopings of 10¹⁷ to 10²¹ per cm³ that give the coefficient the carriers' own sign, and leave the Fermi level within 0.5 eV of the gap. At 600 and 900 K it is still rising at one of those limits."]}, "run_times": {"this_property": ["r²SCAN+SOC single point with band energies, 5 runs (32 atoms, 3×3×3 k-mesh): from 14 s (bands at 3 k-points) to 74 s (bands at 60 k-points) on 16 vCPUs (AMD EPYC), summing to 2.8 min.", "Gaussian-process model of a hybrid's correction to the bands, 3 runs: 2 s each on 4 vCPUs (AMD EPYC), summing to 6 s.", "HSE06+SOC single point with band energies, 5 runs (32 atoms, 3×3×3 k-mesh, bands at 6 k-points, light settings): 3.9 to 5.1 min each on 16 vCPUs (AMD EPYC), summing to 22 min.", "BoltzTraP2, band interpolation and Boltzmann transport (32 atoms, 23 bands, 56 irreducible k-points): 6 s on 4 vCPUs (AMD EPYC).", "BoltzTraP2, band interpolation and search for valleys (32 atoms, 23 bands, 56 irreducible k-points): 2 s on 4 vCPUs (Intel Xeon).", "Together these used 6.8 vCPU-hours."]}}